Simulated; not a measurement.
{"material": "A free film of rutile (P4₂/mnm) TiO2 with (110) faces, 4 layers of cations thick, in a 2×1 cell, at its crystal's own lattice, with 1 × (NH3 taken up) on each face of the cell", "series": ["A free film of rutile (P4₂/mnm) TiO2 with (110) faces, 4 layers of cations thick, in a 2×1 cell, at its crystal's own lattice, with both faces ended alike. What changes is the ending.", "A free film of a compound in the phase rutile (P4₂/mnm) with (110) faces, 4 layers of cations thick, in a 2×1 cell, at its crystal's own lattice, with 1 × (NH3 taken up) on each face of the cell. What changes is the compound.", "A free film of rutile (P4₂/mnm) TiO2 with (110) faces, 4 layers of cations thick, in a 2×1 cell, at its crystal's own lattice, with n × (NH3 taken up) on each face of the cell. What changes is the number n."], "method": "Plane-wave PAW DFT in VASP 6.6.1, with static nuclei and a 600 eV cutoff, on a neutral periodic film of Ti16O32H6N2 with 14 Å of vacuum and a dipole correction. It was cut from the crystal's r²SCAN+rVV10 structure (indexed on a cell of 4.584, 4.584 and 2.951 Å at 90.0°, 90.0° and 90.0°), with a face of 5.901 × 6.483 Å at 90.0°. Energies are on a 2×1 k-mesh that is shifted off Γ. Levels are on a 2×2 one with Γ, which can miss a band's edge, and so are HSE06's energies, as differences from r²SCAN+rVV10's. One-shot HSE06 is HSE06's energy and levels on r²SCAN+rVV10's orbitals, without self-consistency. There is no vibrational energy, substrate or electrode. The learned potential PET-MAD, with an electrostatic term of ours, relaxed 483 arrangements of a face on 1 cut of the crystal, with the inside held, and then 28 whole films. It also relaxed 2 starts made from the forms that like films take at another thickness or strain, in a smaller cell or in a like compound. With steps from PET-MAD, r²SCAN+rVV10 relaxed 1 structure. No larger cell was searched, and no other phase unless this film or a like one fell into it. Its cations were cut only as they can be in the face's smallest cell. Every atom was free, with no symmetry. The other functionals' values are single points on that structure and on its crystal's. By our own marks, a film keeps its phase if at most a twentieth of its middle layers' bonds break, as few are new, and as vectors they lie within 0.35 Å of the crystal's on average. A bond that moves by over 1.2 Å counts as broken.", "known_errors": ["r²SCAN+rVV10's adsorption energies of water, with no vibrations, against 10 heats measured on oxides' powders: 39% off on average (our mark is 25%), and 10 are too large in size; the changes between them are 59% off (mark 50%), and 26 of 33 go the right way. This missed our marks.", "r²SCAN+rVV10's adsorption energies of water and ammonia, with no vibrations, against 6 from thermal desorption off single faces of TiO2 and MgO: 24% off on average (our mark is 25%), and 5 are too large in size; the changes between them are 40% off (mark 50%), and 6 of 6 go the right way. This met our marks.", "r²SCAN+rVV10's surface energies with water, against 7 measured on powders: 62% off on average (our mark is 25%), and 0 are too large in size; the changes between them are 92% off (mark 50%), and 13 of 17 go the right way. This missed our marks.", "The crystals' ionisation energies in HSE06, one-shot or self-consistent, against 9 from photoemission on oxides and GaN: 7% off on average (our mark is 10%), and 3 are too large in size; the changes between them are 71% off (mark 50%), and 24 of 27 go the right way. This missed our marks.", "A search with twice the effort, from another seed, found a lower form, by over 0.02 J/m², in 3 of 34 films with an ending or moved ions that keep their phase. The largest gain was 0.09 J/m², or 8% of their mean surface energy.", "The records give the forms so found, but a film with no such start may have missed as much.", "With hydrogen on the faces, the levels depend on which of several nearly tied arrangements is lowest. In 33 of our first 94 watered films with several forms, those within 0.1 eV of each other differed by over 0.5 eV in the vacuum's step, and by up to 1.9 eV, or 30% of an ionisation energy.", "In PBEsol, Quantum ESPRESSO's energies for each area differ from VASP's by 1.1% on average, in 82 of our bare films.", "On average over the 83 of our bare TiO2 films that had both, one-shot HSE06 differs from self-consistent HSE06 by 1.2% in the energy for each area, -0.04 eV (-0.4%) in the ionisation energy and +0.40 eV (+10.1%) in the gap.", "All these functionals put the anatase, brookite and α-PbO₂-type crystals under rutile, but calorimetry has the first two 27 and 7 meV per cation over it (Ranade et al., 2002), so comparisons of TiO2's phases are biased against rutile."], "thickness_at_the_crystal's_density_nm": 1.3, "r²SCAN+rVV10_phase": "Of the 60 bonds that its middle has as cut, it has broken 0, and it has made 0 new. As vectors they lie 0.17 Å from the crystal's. The coordination there is 5.6. So it keeps its phase.", "energies": {"about": "The film's energy over that of its crystal and the gases, for the area of its two faces, so it's their mean. The cell takes up 2 NH3, as free molecules at 0 K.", "surface_energy_J_per_m2": {"r²SCAN+rVV10": 0.323, "r²SCAN": 0.161, "PBEsol": 0.097, "LDA": 0.198, "one-shot HSE06": 0.092, "HSE06": 0.101, "spread_as_percent_of_the_main_value": 72}, "the_compound's_usual_phase": "rutile (P4₂/mnm)", "the_film's_energy_over_that_phase's_crystal_and_the_gases_meV_per_cation": {"r²SCAN+rVV10": 96.5, "r²SCAN": 48.1, "PBEsol": 29.0, "LDA": 59.1, "one-shot HSE06": 27.5, "HSE06": 30.2}, "coverage": "2.61 × (NH3 taken up) per nm²", "energy_of_the_change_from_the_bare_film_eV": {"for": "each (NH3 taken up)", "r²SCAN+rVV10": -1.219, "r²SCAN": -1.042, "PBEsol": -1.018, "LDA": -1.367, "one-shot HSE06": -0.885, "HSE06": -0.898, "methods_agree_on_the_sign": "yes"}}, "r²SCAN+rVV10_stress": {"about": "The film's stress beyond its crystal's, as the mean of its two faces. It's positive where a face would shrink, and x is along the cell's first axis.", "surface_stress_N_per_m": {"xx": 1.26, "yy": 1.75, "xy": 0.01}}, "levels_eV": {"the_top's_vacuum_over_the_bottom's": {"r²SCAN+rVV10": 0.0, "r²SCAN": 0.0, "PBEsol": 0.0, "LDA": 0.0, "HSE06": 0.0}, "about_the_edges": "Against the vacuum beside each face. The film's own edges are its last filled and first empty levels, wherever in the film they lie. The crystal's edges are those of the bulk, placed by the mean potential at the middle layers' cations, so they leave out surface states and confinement.", "the_film's_own_edges": {"r²SCAN+rVV10": {"top": {"ionisation_energy": 5.82, "electron_affinity": 3.36}, "bottom": {"ionisation_energy": 5.82, "electron_affinity": 3.36}, "gap": 2.46}, "one-shot HSE06": {"top": {"ionisation_energy": 6.51, "electron_affinity": 2.44}, "bottom": {"ionisation_energy": 6.51, "electron_affinity": 2.45}, "gap": 4.07}, "HSE06": {"top": {"ionisation_energy": 6.54, "electron_affinity": 2.89}, "bottom": {"ionisation_energy": 6.54, "electron_affinity": 2.89}, "gap": 3.65}}, "the_crystal's_edges": {"r²SCAN+rVV10": {"top": {"ionisation_energy": 5.59, "electron_affinity": 3.39}, "bottom": {"ionisation_energy": 5.59, "electron_affinity": 3.4}, "gap": 2.2}, "one-shot HSE06": {"top": {"ionisation_energy": 6.27, "electron_affinity": 2.46}, "bottom": {"ionisation_energy": 6.27, "electron_affinity": 2.46}, "gap": 3.81}, "HSE06": {"top": {"ionisation_energy": 6.29, "electron_affinity": 2.92}, "bottom": {"ionisation_energy": 6.29, "electron_affinity": 2.92}, "gap": 3.37}}, "change_in_the_crystal's_ionisation_energy_from_the_bare_film_as_the_faces'_mean": {"r²SCAN+rVV10": -1.88, "one-shot HSE06": -1.88, "HSE06": -1.92, "methods_agree_on_the_sign": "yes"}}, "r²SCAN+rVV10_structure": {"about": "Coordinations are Hoppe's effective ones, with their weighted bond lengths. An anion's charge is Bader's, with its hydrogens'. A face's anions are those down to 1.2 Å under its outer layer of cations.", "space_group_within_0.05_A": "P2/m", "its_cut_leaves_two_like_faces": true, "the_crystal": {"coordination": 6.0, "bond_A": 1.954, "bader_charge_e": 2.37, "anions": ["8 O on 3 cations at 1.95 Å, -1.19 e"]}, "layers_of_cations_from_the_top": {"coordination": [5.3, 5.6, 5.6, 5.3], "bond_A": [1.933, 1.943, 1.943, 1.933], "bader_charge_e": [2.32, 2.35, 2.35, 2.32]}, "spacings_between_them_A": [3.252, 3.334, 3.252], "their_changes_from_the_crystal's_percent": [0.3, 2.9, 0.3], "each_face's_anions_and_any_foreign_ones_inside": {"top": ["1 NH3 on 1 cation at 2.27 Å, +0.09 e", "2 O on 2 cations at 1.84 Å, -1.08 e", "4 O on 3 cations at 1.97 Å, -1.21 e"], "bottom": ["1 NH3 on 1 cation at 2.27 Å, +0.10 e", "2 O on 2 cations at 1.84 Å, -1.08 e", "4 O on 3 cations at 1.97 Å, -1.21 e"]}, "cell_A": [[5.901, 0.0, 0.0], [0.0, 6.483, 0.0], [0.0, 0.0, 28.9]], "fractional_positions": {"H": "0.3612 0.4658 0.7582; 0.6386 0.4655 0.7582; 0.5002 0.6856 0.7505; 0.4997 0.8223 0.2494; 0.3610 0.0423 0.2418; 0.6384 0.0423 0.2418", "N": "0.5000 0.5313 0.7437; 0.4997 0.9765 0.2563", "O": "0.5000 0.9985 0.7154; 0.0000 0.0030 0.7153; 0.2464 0.3140 0.6740; 0.7536 0.3140 0.6740; 0.7556 0.6953 0.6724; 0.2443 0.6954 0.6723; 0.5000 0.0063 0.6273; 0.0000 0.0066 0.6268; 0.5000 0.5019 0.6009; 0.0000 0.5005 0.5993; 0.2503 0.8059 0.5577; 0.7500 0.8059 0.5577; 0.2506 0.1992 0.5570; 0.7496 0.1992 0.5570; 0.0001 0.5035 0.5119; 0.5001 0.5036 0.5115; 0.5001 0.0012 0.4885; 0.0001 0.0012 0.4881; 0.7497 0.3056 0.4429; 0.2505 0.3056 0.4429; 0.7499 0.6989 0.4424; 0.2502 0.6989 0.4424; 0.0000 0.0045 0.4007; 0.5000 0.0031 0.3991; 0.9999 0.4998 0.3731; 0.5000 0.5002 0.3727; 0.7556 0.8114 0.3275; 0.2442 0.8114 0.3275; 0.2464 0.1928 0.3261; 0.7534 0.1928 0.3261; 0.9999 0.5033 0.2847; 0.4999 0.5081 0.2846", "Ti": "0.2487 0.0046 0.6775; 0.7512 0.0046 0.6775; 0.5000 0.5038 0.6654; 0.0000 0.5044 0.6604; 0.5000 0.0023 0.5643; 0.0000 0.0025 0.5634; 0.2528 0.5019 0.5515; 0.7476 0.5019 0.5515; 0.7475 0.0015 0.4485; 0.2527 0.0015 0.4485; 0.0000 0.5015 0.4365; 0.5000 0.5016 0.4357; 0.9998 0.0024 0.3396; 0.4998 0.0033 0.3346; 0.7510 0.5026 0.3225; 0.2486 0.5025 0.3225"}}, "run_times": ["a crystal's r²SCAN+rVV10 relaxation in VASP, with steps from PET-MAD, 2 runs (6 atoms): 218 to 370 s each on 8 vCPUs (AMD EPYC, Intel Xeon).", "a search of the faces with the learned potential PET-MAD, 5 runs (24 to 56 atoms): 127 to 359 s each on 16 vCPUs (AMD EPYC, Intel Xeon).", "a film's r²SCAN+rVV10 relaxation in VASP, with steps from PET-MAD (24 atoms): 396 s on 8 vCPUs (Intel Xeon).", "a film's r²SCAN+rVV10 relaxation in VASP, with steps from PET-MAD (56 atoms): 738 s on 16 vCPUs (AMD EPYC).", "relaxations with the learned potential PET-MAD, 2 runs (56 atoms): 41 to 49 s each on 8 vCPUs (AMD EPYC).", "a film's single points in VASP, in r²SCAN+rVV10, r²SCAN, PBEsol and the LDA, with Bader's charges by critic2 (56 atoms): 1,152 s on 16 vCPUs (AMD EPYC).", "a film's one-shot HSE06 single point in VASP, after one in r²SCAN+rVV10, 2 runs (24 to 56 atoms): 349 to 1,025 s each on 16 vCPUs (AMD EPYC, Intel Xeon).", "a film's HSE06 single point in VASP, after one in r²SCAN+rVV10 (56 atoms): 10,631 s on 32 vCPUs (AMD EPYC).", "a crystal's single points in VASP, in r²SCAN+rVV10, r²SCAN, PBEsol and the LDA, with Bader's charges by critic2, 3 runs (6 to 12 atoms): 115 to 170 s each on 8 vCPUs (AMD EPYC).", "a crystal's one-shot HSE06 single point in VASP, after one in r²SCAN+rVV10, 3 runs (6 to 12 atoms): 105 to 351 s each on 8 vCPUs (AMD EPYC).", "a crystal's HSE06 single point in VASP, after one in r²SCAN+rVV10, 2 runs (6 to 12 atoms): 1,236 to 2,568 s each on 16 vCPUs (AMD EPYC).", "a crystal's HSE06 single point in VASP, after one in r²SCAN+rVV10 (6 atoms): 2,179 s on 32 vCPUs (AMD EPYC).", "a film's single points in VASP, in r²SCAN+rVV10, r²SCAN, PBEsol and the LDA, with Bader's charges by critic2 (24 atoms): 628 s on 8 vCPUs (AMD EPYC).", "a film's HSE06 single point in VASP, after one in r²SCAN+rVV10 (24 atoms): 3,894 s on 16 vCPUs (AMD EPYC).", "a crystal's r²SCAN+rVV10 relaxation in VASP, with steps from PET-MAD, 2 runs (12 to 24 atoms): 394 to 976 s each on 16 vCPUs (AMD EPYC, Intel Xeon).", "a molecule's r²SCAN+rVV10 relaxation in VASP, and its single points in the other functionals (4 atoms): 344 s on 16 vCPUs (Intel Xeon)."]}